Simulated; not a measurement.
{"material": "amorphous Al₅₃Y₄₇ oxide", "family": "amorphous high-κ oxides", "design": {"base": "Al", "second": "Y", "second_percent": 47, "third": null, "third_percent": 0, "fourth": null, "fourth_percent": 0, "nitrogen": 0}, "nominal_atomic_percent": {"Al": 21.2, "O": 60.0, "Y": 18.8}, "method": "One cell of this glass, which learned potentials quenched from the melt and DFT then relaxed. One cell's values scatter about the glass's. Springs kept the hot anions from pairing. So fast a quench leaves more disorder than a real glass has, and the composition may really crystallise or unmix. VASP then calculated the cells in r²SCAN+rVV10 at one k-point, without spin. A cell counts as relaxed if no force is over 0.15 eV/Å. A learned potential proposes how the ions follow a strain or a field, and directions in which it slides are pinned. That can leave one cell's modulus a fifth too high. The moduli are Voigt's averages, an upper bound. Neighbours are counted within 1.32 times the cation's usual distance to its three nearest anions, and their means are over the cations. The mean bond length averages each kind of bond's median. The formation energy is from the elements' crystals and molecules, whose runs had their own cutoff and k-meshes, with no correction. The electrons' responses are plain r²SCAN's. The spectrum is of independent electrons on a finer mesh, with the empty bands raised by HSE06's shift. Tauc's line is fitted where α is 30,000 to 200,000 per cm, and no gap is given where it ends well below the cells' lowest transitions. The index is at 633 nm, from ε∞ in a finite field, with that spectrum's dispersion.", "check_against_measurements": {"summary": "Against measurements on dense films and bulk glasses of oxides and oxynitrides, this method's mean error, and its root-mean-square error in a change, were: density 1% low and 5% (45 cases); Young's modulus 18% low and 21% (29 cases); index 1% high and 3% (34 cases); dielectric constant κ 3% low and 37% (76 cases); Tauc gap 13% low and 23% (31 cases, and 1 with no value). Over amorphous materials of all sorts, they were 1% high and 2% for 50 bond lengths, and 1% high and 13% for 53 coordination numbers. No formation energy or thermal conductivity was compared.", "properties": {"density": {"bar": "met", "least_change_taken_as_resolved": "12%"}, "Young's modulus": {"bar": "missed, with an error in a change of 21% (23% among films), against a bar of 11% and 64% for predicting no change", "least_change_taken_as_resolved": "26%"}, "refractive index": {"bar": "missed, with an error in a change of 4.1% among films, against a bar of 3.5% and 19% for predicting no change", "least_change_taken_as_resolved": "7%"}, "dielectric constant κ": {"bar": "missed, with an error in a change of 37% (45% among films), against a bar of 15% and 90% for predicting no change", "least_change_taken_as_resolved": "57%"}, "Tauc gap": {"bar": "missed, with an error in a change of 23%, against a bar of 9% and 39% for predicting no change", "least_change_taken_as_resolved": "26%"}, "mean bond length": {"bar": "missed, with an error in a change of 2.7% among films, against a bar of 2% and 22% for predicting no change", "least_change_taken_as_resolved": "4%"}, "mean coordination number": {"bar": "missed, with an error in a change of 13% (15% among films), against a bar of 10% and 69% for predicting no change", "least_change_taken_as_resolved": "17%"}}}, "atoms_in_the_cell": {"Al": 21, "O": 60, "Y": 19}, "density_g_per_cm3": 4.298, "youngs_modulus_gpa": 134.739, "mean_coordination": 5.475, "mean_bond_length_angstrom": 2.097, "formation_energy_ev_per_atom": -3.55, "static_dielectric_constant": 14.66, "refractive_index": 1.844, "tauc_gap_ev": 5.783, "bulk_modulus_gpa": 101.368, "shear_modulus_gpa": 52.696, "electronic_dielectric_constant": 3.327, "hse06_gap_between_levels_at_gamma_ev": 5.534, "failures": [], "structure_from_the_learned_potential": {"cubic_cell_side_angstrom": 10.763, "positions_angstrom": {"Al": [[7.054, 0.524, 5.038], [3.843, 9.677, 0.579], [1.755, 6.234, 8.538], [5.348, 3.109, 4.583], [8.04, 4.707, 4.74], [7.168, 4.374, 2.05], [3.253, 3.904, 6.974], [4.051, 5.954, 4.877], [0.697, 0.041, 3.737], [5.418, 8.609, 5.756], [8.869, 0.199, 2.689], [7.393, 6.131, 10.115], [1.692, 2.448, 4.968], [6.45, 9.221, 3.165], [4.848, 1.868, 1.497], [1.554, 9.52, 9.335], [9.586, 2.039, 4.867], [7.051, 9.809, 7.622], [10.526, 9.52, 0.692], [7.027, 2.588, 0.177], [0.357, 6.534, 0.53]], "O": [[9.576, 5.65, 0.607], [4.129, 9.223, 6.8], [8.053, 7.765, 10.352], [9.796, 10.11, 3.929], [0.267, 10.715, 10.054], [8.513, 5.279, 3.025], [1.33, 3.882, 3.834], [8.375, 3.355, 0.964], [3.142, 8.381, 1.512], [5.836, 5.966, 9.234], [2.347, 7.948, 8.626], [8.865, 10.098, 1.154], [6.337, 8.67, 1.562], [0.317, 1.309, 5.381], [5.01, 9.233, 4.142], [0.852, 5.569, 9.841], [6.671, 3.933, 3.737], [8.504, 5.644, 8.798], [0.13, 7.369, 4.589], [8.521, 6.187, 5.737], [2.505, 6.689, 5.198], [9.285, 2.328, 8.475], [1.213, 5.783, 1.928], [9.419, 1.822, 3.108], [4.259, 4.259, 5.498], [6.596, 8.12, 7.696], [0.315, 8.271, 10.116], [7.183, 0.095, 3.332], [10.19, 9.059, 6.939], [6.971, 9.705, 5.839], [10.554, 7.924, 1.663], [6.662, 3.289, 9.408], [4.958, 8.818, 10.228], [1.623, 3.674, 6.41], [2.853, 10.461, 10.123], [6.031, 0.361, 8.134], [7.038, 3.976, 6.202], [0.755, 10.335, 1.932], [9.565, 3.783, 4.921], [3.048, 1.516, 5.73], [5.727, 1.553, 5.388], [1.902, 9.65, 4.411], [3.255, 5.391, 8.056], [1.814, 1.403, 3.311], [8.414, 1.216, 5.898], [7.568, 8.024, 3.71], [3.472, 2.605, 0.564], [5.287, 6.837, 5.806], [0.506, 3.049, 0.666], [6.317, 1.045, 0.547], [1.633, 10.397, 7.746], [5.82, 3.437, 1.195], [4.012, 2.773, 8.079], [8.445, 9.978, 8.657], [3.637, 5.478, 0.378], [6.821, 5.834, 1.028], [4.081, 0.233, 1.732], [4.13, 5.863, 3.126], [4.422, 2.439, 3.196], [0.505, 6.549, 7.347]], "Y": [[2.861, 4.282, 2.089], [9.115, 8.329, 5.142], [10.255, 0.437, 7.828], [4.516, 7.623, 8.494], [7.035, 9.812, 10.563], [8.435, 7.257, 1.851], [1.606, 8.504, 6.336], [10.255, 3.954, 2.381], [7.207, 2.311, 7.587], [9.922, 3.978, 9.875], [6.917, 5.862, 7.167], [4.799, 6.95, 1.339], [3.696, 0.347, 3.987], [3.728, 0.611, 7.617], [1.636, 7.754, 3.034], [9.547, 7.711, 8.608], [1.688, 1.223, 0.786], [0.44, 5.356, 5.483], [4.542, 4.072, 9.828]]}}, "structure_relaxed_by_dft": {"cubic_cell_side_angstrom": 10.751, "positions_angstrom": {"Al": [[7.042, 0.515, 5.033], [3.845, 9.672, 0.569], [1.761, 6.233, 8.532], [5.348, 3.109, 4.591], [8.028, 4.695, 4.741], [7.169, 4.371, 2.052], [3.24, 3.889, 6.966], [4.046, 5.949, 4.88], [0.691, 0.052, 3.736], [5.396, 8.601, 5.708], [8.863, 0.192, 2.678], [7.38, 6.124, 10.112], [1.691, 2.451, 4.959], [6.434, 9.215, 3.141], [4.849, 1.872, 1.497], [1.556, 9.508, 9.323], [9.571, 2.025, 4.858], [7.046, 9.779, 7.609], [10.516, 9.512, 0.684], [7.021, 2.597, 0.17], [0.368, 6.525, 0.527]], "O": [[9.571, 5.645, 0.613], [4.139, 9.214, 6.784], [8.048, 7.756, 10.344], [9.78, 10.09, 3.926], [0.266, 10.702, 10.044], [8.513, 5.279, 3.035], [1.331, 3.887, 3.837], [8.367, 3.364, 0.962], [3.132, 8.371, 1.494], [5.82, 5.968, 9.243], [2.361, 7.941, 8.627], [8.849, 10.067, 1.152], [6.318, 8.667, 1.54], [0.32, 1.297, 5.354], [4.987, 9.219, 4.106], [0.857, 5.559, 9.831], [6.662, 3.934, 3.73], [8.491, 5.624, 8.797], [0.123, 7.358, 4.582], [8.519, 6.168, 5.745], [2.501, 6.69, 5.191], [9.257, 2.316, 8.474], [1.208, 5.773, 1.935], [9.42, 1.81, 3.099], [4.247, 4.256, 5.492], [6.659, 8.081, 7.719], [0.312, 8.263, 10.085], [7.179, 0.088, 3.331], [10.169, 9.047, 6.923], [6.935, 9.684, 5.83], [10.564, 7.918, 1.649], [6.651, 3.304, 9.388], [4.958, 8.831, 10.194], [1.604, 3.665, 6.413], [2.846, 10.458, 10.11], [6.026, 0.344, 8.132], [7.02, 3.957, 6.185], [0.734, 10.338, 1.933], [9.548, 3.764, 4.929], [3.05, 1.529, 5.726], [5.723, 1.551, 5.392], [1.899, 9.642, 4.4], [3.25, 5.379, 8.039], [1.819, 1.412, 3.302], [8.406, 1.197, 5.894], [7.537, 8.009, 3.702], [3.468, 2.606, 0.566], [5.285, 6.834, 5.808], [0.514, 3.047, 0.667], [6.308, 1.054, 0.544], [1.628, 10.379, 7.734], [5.814, 3.445, 1.189], [4.008, 2.764, 8.073], [8.442, 9.979, 8.643], [3.619, 5.479, 0.382], [6.823, 5.831, 1.039], [4.082, 0.234, 1.728], [4.129, 5.865, 3.13], [4.431, 2.438, 3.196], [0.505, 6.554, 7.346]], "Y": [[2.857, 4.273, 2.092], [9.09, 8.312, 5.136], [10.236, 0.431, 7.824], [4.528, 7.624, 8.472], [7.031, 9.813, 10.533], [8.443, 7.258, 1.845], [1.591, 8.497, 6.318], [10.257, 3.966, 2.376], [7.183, 2.29, 7.584], [9.91, 3.975, 9.867], [6.908, 5.836, 7.176], [4.797, 6.939, 1.339], [3.686, 0.356, 3.981], [3.726, 0.604, 7.615], [1.652, 7.735, 3.04], [9.513, 7.698, 8.589], [1.688, 1.222, 0.794], [0.414, 5.353, 5.487], [4.523, 4.067, 9.822]]}}, "run_times": ["melt and quench on the learned potential PET-MAD-S 1.6 (with VASP's single points, to correct its pressure), 6 runs (100 atoms): 2,817 to 8,930 s each on 4 vCPUs (AMD EPYC, Intel Xeon).", "r²SCAN+rVV10 relaxation in VASP, 6 runs (100 atoms): 352 to 1,334 s each on 16 vCPUs (AMD EPYC, Intel Xeon).", "r²SCAN response to a field in VASP, 4 runs (100 atoms): 1,122 to 1,888 s each on 16 vCPUs (AMD EPYC, Intel Xeon).", "r²SCAN+rVV10 force constants in VASP, 4 runs (100 atoms): 449 to 742 s each on 16 vCPUs (AMD EPYC).", "r²SCAN+rVV10 elastic constants in VASP, 6 runs (100 atoms): 726 to 1,577 s each on 16 vCPUs (AMD EPYC, Intel Xeon).", "HSE06 levels in VASP, 4 runs (100 atoms): 194 to 300 s each on 16 vCPUs (AMD EPYC, Intel Xeon).", "r²SCAN optical spectrum in VASP, 4 runs (100 atoms): 427 to 1,645 s each on 16 vCPUs (AMD EPYC, Intel Xeon)."]}